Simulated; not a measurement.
{"molecule": "IrF(CO)2", "what": "How dicarbonylfluoroiridium ionises, takes up an electron and breaks into ions, in the gas", "formula": "C2FIrO2", "ligands": {"CO": "carbonyl"}, "about": "Each species is calculated as one molecule in vacuum, in its lowest form found. Molecules are chosen to fill series, and some have never been made.", "series": ["The ions of MF(CO)2, in the gas", "The ions of Ir(CO)2X, in the gas", "The ions of IrF(CO)ₙ, in the gas", "Ions by the loss of F from MF(CO)2, in the gas", "Ions by the loss of X from Ir(CO)2X, in the gas", "Ions by the loss of F from IrF(CO)ₙ, in the gas", "Ions by the loss of CO from MF(CO)2, in the gas", "Ions by the loss of CO from Ir(CO)2X, in the gas", "Ions by the loss of CO from IrF(CO)ₙ, in the gas"], "method": {"program": "PySCF 2.15.1, with density fitting. Our own code converges most of its orbitals, by direct minimisation, moves the atoms, and does some of its sums in a faster order.", "structures": "Relaxed in ωB97X-D3(BJ) and def2-TZVP (def2-SVP on C and H past 12 atoms), with core potentials beyond Kr, and with diffuse s and p functions for an anion. Differences of its forces gave the harmonic vibrations. Hirshfeld's charges and spins rest on spherical, spin-restricted Hartree–Fock atoms in their ground configurations, with fractional fillings.", "search": "A neutral's shapes, conformers and spins were searched with the learned potential OrbMol-v2, and then with DFT. Each ion was relaxed in its likely spins, first in def2-SVP, from the neutral's structure, from forms that the potential proposed and, with up to 8 atoms, from stretched and bent ones. It's the lowest form that any start reached, even if its bonds changed. Other isomers weren't searched for, and may lie lower.", "energies": "Differences of single points on those structures, with all electrons and scalar relativity (X2C), in x2c-TZVPPall with diffuse s, p and d functions (on H, x2c-TZVPall with a diffuse s). Each electronic state is the lowest found in ωB97X-D3(BJ), and the other methods start from it. Open shells are unrestricted, and so is a singlet where that was found to lower it. The main method is ωB97M-V, whose VV10 term is added after convergence, and B2GP-PLYP is a double hybrid. Each species has the spin that is lowest in ωB97M-V, unless all three other functionals put another lower. PBE0, and r²SCAN more so, tend to spread a hole or an extra electron too widely, which makes such ions too stable. An anion counts only if it holds its electron, in ωB97M-V and at its own structure, since the energy of one that doesn't depends on the basis.", "CCSD(T)": "On BHandHLYP's determinant of the same state, in x2c-QZVPPall with diffuse s to f functions (on H, x2c-TZVPPall with diffuse s and p). The empty orbitals are cut to the natural ones with fillings over about 10⁻⁴, and MP2 adds the rest. The valence is correlated, with the outer core of groups 1 to 12 and the filled d shell of groups 13 and 14. It isn't extrapolated to a complete basis.", "shared_terms": "Every method's value includes the same spin–orbit shift, from two-component X2C with Boettger's screening, in a split-valence basis, with 30% exact and 70% non-collinear Slater exchange, whose spin part is scaled where a transition metal's spin would otherwise change. In tests that scaling itself lowered a state by up to 0.14 eV (2% of an ionisation energy), and which states had it isn't recorded. The shift can also miss much of a degenerate level's lowering, which matters most in small radicals of heavy metals. Adiabatic values and thresholds are for 0 K, with the same unscaled zero-point energies. Vertical ones have none. An affinity is positive where the anion lies below the neutral.", "neutrals_whose_search_was_refined_in_PBE0-D3(BJ)_in_dft": ["Ir(CO)2", "CO"]}, "checks_against_measurements": ["On 24 measured vertical ionisation energies of transition metals' compounds (d⁰ and d¹⁰ halides and oxides, metallocenes and two carbonyls), ωB97M-V is off by a mean of 0.22 eV (2.3%), which passes the limit of 5% that was set beforehand, as do its trends. It had no case like this one, so this counts as unchecked.", "On 23 measured adiabatic ionisation energies of transition metals' compounds (small oxides, carbonyls, Cp compounds and three monofluorides), ωB97M-V is off by a mean of 0.22 eV (2.9%), which passes the limit of 5% that was set beforehand, as do its trends. It had no case like this one, so this counts as unchecked.", "On 36 measured adiabatic electron affinities of transition metals' compounds (mostly oxides and carbonyls, with only two halides), ωB97M-V is off by a mean of 0.20 eV (9.8%), which passes the limit of 12% that was set beforehand, as do its trends. It had no case like this one, so this counts as unchecked.", "On 14 measured vertical detachment energies (two thirds of them of metal halides' closed-shell anions), ωB97M-V is off by a mean of 0.13 eV (2.7%), but that is too few to judge. It gave no value for 1 more. Its mean signed error is -2.0%, and its largest is 0.22 eV. Its differences between related molecules are 17% off, and 5 of the 5 that are clearly not zero have the right sign. The other methods' mean errors are PBE0-D3(BJ) 11.1% on 14, r²SCAN-D4 15.0% on 14, B2GP-PLYP-D3(BJ) 5.4% on 14, CCSD(T) 1.2% on 14.", "On 16 measured thresholds of dissociative ionisation (of halomethanes, three hydrides and three carbonyls), ωB97M-V is off by a mean of 0.25 eV (2.1%), which passes the limit of 3% that was set beforehand, as do its trends. It had no case like this one, so this counts as unchecked.", "Vertical affinities and the other thresholds have no check of their own."], "check_of_the_search": "120 of these molecules, of up to 25 atoms, were drawn at random and calculated again from other starts, with twice the search. Of 63 main-group ones, 59 kept their ionisation energies and adiabatic affinity within 0.05 eV (about 0.5% of an ionisation energy), and in 1 a value changed by over 0.2 eV or only one search found the ion. Of 57 with a transition metal, 54 kept their ionisation energies and adiabatic affinity within 0.05 eV (about 0.5% of an ionisation energy), and in none a value changed by over 0.2 eV or only one search found the ion.", "check_in_a_second_code": "Psi4 1.11 repeated ωB97M-V's single points for 56 small molecules drawn at random, from its own first guess and with no search for the electronic state. Of 99 adiabatic ionisation energies and affinities, 88 agree within 0.02 eV (about 0.2% of an ionisation energy, or 1% of an affinity), and 9 differ by over 0.1 eV. In 8 of those Psi4's total energies are the higher, as they would be if it stopped in a higher state. The median difference is 0.3 meV. ", "doubts": ["Some of these results are doubtful; see the notes after them."], "ionisation": {"vertical_ionisation_energy": {"eV": {"ωB97M-V": 9.7, "PBE0-D3(BJ)": 9.79, "r²SCAN-D4": 9.8, "B2GP-PLYP-D3(BJ)": 10.01, "CCSD(T)": 9.92}, "agreement": "They agree on its sign, and span 0.31 eV (3% of ωB97M-V's).", "of_which_eV": {"spin–orbit": -0.13}}, "adiabatic_ionisation_energy": {"eV": {"ωB97M-V": 9.41, "PBE0-D3(BJ)": 9.61, "r²SCAN-D4": 9.71, "B2GP-PLYP-D3(BJ)": 9.87, "CCSD(T)": 9.73}, "agreement": "They agree on its sign, and span 0.46 eV (5% of ωB97M-V's).", "of_which_eV": {"zero-point": -0.01, "spin–orbit": -0.17}}, "the_ion's_relaxation_from_the_neutral's_structure_in_ωB97M-V_eV": -0.24, "the_orbital_that_is_emptied_in_ωB97M-V": {"percent_on": {"Ir 5d": 71, "Ir 6s": 23}, "rms_radius_Å": 1.3, "without_that_electron_it_is_a": "doublet"}}, "attachment": {"vertical_electron_affinity": {"eV": {"ωB97M-V": 1.27, "PBE0-D3(BJ)": 1.33, "r²SCAN-D4": 1.36, "B2GP-PLYP-D3(BJ)": 1.41, "CCSD(T)": 1.29}, "agreement": "They agree on its sign, and span 0.14 eV (11% of ωB97M-V's).", "of_which_eV": {"spin–orbit": 0.05}}, "adiabatic_electron_affinity": {"eV": {"ωB97M-V": 1.77, "PBE0-D3(BJ)": 1.85, "r²SCAN-D4": 1.94, "B2GP-PLYP-D3(BJ)": 1.95, "CCSD(T)": 1.85}, "agreement": "They agree on its sign, and span 0.18 eV (10% of ωB97M-V's).", "of_which_eV": {"zero-point": 0.05, "spin–orbit": 0.02}}, "anion's_vertical_detachment_energy": {"eV": {"ωB97M-V": 2.32, "PBE0-D3(BJ)": 2.44, "r²SCAN-D4": 2.48, "B2GP-PLYP-D3(BJ)": 2.53, "CCSD(T)": 2.39}, "agreement": "They agree on its sign, and span 0.21 eV (9% of ωB97M-V's).", "of_which_eV": {"spin–orbit": 0.01}}, "the_ion's_relaxation_from_the_neutral's_structure_in_ωB97M-V_eV": -0.48, "the_extra_electron's_orbital_in_the_relaxed_anion_in_ωB97M-V": {"percent_on": {"Ir 5d": 35, "C 2p": 22, "C 2s": 14, "O 2p": 10, "F 2p": 5, "Ir 6s": 4, "beyond the free atoms' filled and partly filled shells": 9}, "rms_radius_Å": 1.9, "without_that_electron_it_is_a": "singlet"}}, "breaking": {"a_threshold_is": "The least energy that an electron has to bring, for two parts at rest in their lowest forms. An ion can appear later than that, since no barrier or rate of breaking is calculated, and attachment happens only at the molecule's resonances, which aren't calculated either. A negative threshold means that the step gives out energy. To break a bond into neutrals or an ion pair, an electron usually has to excite the molecule first, which can take several eV more than the energy given. Only the breaks that are listed were calculated, and another, such as one within a ligand or the loss of H2 or HX, may need less.", "breaks": [{"parts": [{"species": "Ir(CO)2", "name": "dicarbonyliridium", "spins": {"Ir(CO)2": "doublet", "Ir(CO)2⁺": "singlet", "Ir(CO)2⁻": "singlet"}, "in_ωB97M-V_eV": {"adiabatic ionisation energy": 8.48, "adiabatic electron affinity": 1.62}}, {"species": "F", "name": "fluorine atom", "spins": {"F": "doublet", "F⁺": "triplet", "F⁻": "singlet"}, "in_ωB97M-V_eV": {"adiabatic ionisation energy": 17.43, "adiabatic electron affinity": 3.34}}], "thresholds": [{"bond dissociation energy at 0 K": "IrF(CO)2 → Ir(CO)2 + F", "eV": {"ωB97M-V": 4.54, "PBE0-D3(BJ)": 4.68, "r²SCAN-D4": 4.99, "B2GP-PLYP-D3(BJ)": 4.73, "CCSD(T)": 4.73}, "agreement": "They agree on its sign, and span 0.45 eV (10% of ωB97M-V's).", "of_which_eV": {"zero-point": -0.1, "spin–orbit": -0.28}}, {"dissociative ionisation": "e⁻ + IrF(CO)2 → Ir(CO)2⁺ + F + 2 e⁻", "eV": {"ωB97M-V": 13.02, "PBE0-D3(BJ)": 13.13, "r²SCAN-D4": 13.5, "B2GP-PLYP-D3(BJ)": 13.26, "CCSD(T)": 13.17}, "agreement": "They agree on its sign, and span 0.48 eV (4% of ωB97M-V's).", "of_which_eV": {"zero-point": -0.06, "spin–orbit": 0.0}, "dissociation_energy_of_IrF(CO)2⁺_into_these_in_ωB97M-V_eV": 3.6}, {"dissociative ionisation": "e⁻ + IrF(CO)2 → Ir(CO)2 + F⁺ + 2 e⁻", "eV": {"ωB97M-V": 21.97, "PBE0-D3(BJ)": 22.11, "r²SCAN-D4": 22.51, "B2GP-PLYP-D3(BJ)": 22.1, "CCSD(T)": 22.05}, "agreement": "They agree on its sign, and span 0.54 eV (2% of ωB97M-V's).", "of_which_eV": {"zero-point": -0.1, "spin–orbit": -0.27}, "dissociation_energy_of_IrF(CO)2⁺_into_these_in_ωB97M-V_eV": 12.55}, {"dissociative attachment": "e⁻ + IrF(CO)2 → Ir(CO)2⁻ + F", "eV": {"ωB97M-V": 2.91, "PBE0-D3(BJ)": 2.64, "r²SCAN-D4": 2.73, "B2GP-PLYP-D3(BJ)": 2.36, "CCSD(T)": 2.58}, "agreement": "They agree on its sign, and span 0.55 eV (19% of ωB97M-V's).", "of_which_eV": {"zero-point": -0.1, "spin–orbit": 0.01}, "dissociation_energy_of_IrF(CO)2⁻_into_these_in_ωB97M-V_eV": 4.69}, {"dissociative attachment": "e⁻ + IrF(CO)2 → Ir(CO)2 + F⁻", "eV": {"ωB97M-V": 1.2, "PBE0-D3(BJ)": 1.46, "r²SCAN-D4": 1.7, "B2GP-PLYP-D3(BJ)": 1.38, "CCSD(T)": 1.38}, "agreement": "They agree on its sign, and span 0.50 eV (42% of ωB97M-V's).", "of_which_eV": {"zero-point": -0.1, "spin–orbit": -0.27}, "dissociation_energy_of_IrF(CO)2⁻_into_these_in_ωB97M-V_eV": 2.97}, {"ion pair": "e⁻ + IrF(CO)2 → Ir(CO)2⁺ + F⁻ + e⁻", "eV": {"ωB97M-V": 9.68, "PBE0-D3(BJ)": 9.91, "r²SCAN-D4": 10.21, "B2GP-PLYP-D3(BJ)": 9.9, "CCSD(T)": 9.82}, "agreement": "They agree on its sign, and span 0.53 eV (5% of ωB97M-V's).", "of_which_eV": {"zero-point": -0.06, "spin–orbit": 0.0}}]}, {"parts": [{"species": "IrF(CO)", "name": "carbonylfluoroiridium", "spins": {"IrF(CO)": "triplet", "IrF(CO)⁺": "doublet", "IrF(CO)⁻": "doublet"}, "in_ωB97M-V_eV": {"adiabatic ionisation energy": 9.61, "adiabatic electron affinity": 2.95}}, {"species": "CO", "name": "carbon monoxide", "spins": {"CO": "singlet", "CO⁺": "doublet"}, "in_ωB97M-V_eV": {"adiabatic ionisation energy": 14.21}, "notes": ["No form of CO⁻ was found that holds its electron and lies less than 1 eV above CO, in ωB97X-D3(BJ) and without zero-point energy."]}], "thresholds": [{"bond dissociation energy at 0 K": "IrF(CO)2 → IrF(CO) + CO", "eV": {"ωB97M-V": 2.26, "PBE0-D3(BJ)": 2.68, "r²SCAN-D4": 2.91, "B2GP-PLYP-D3(BJ)": 2.8, "CCSD(T)": 2.56}, "agreement": "They agree on its sign, and span 0.65 eV (29% of ωB97M-V's).", "of_which_eV": {"zero-point": -0.12, "spin–orbit": -0.33}}, {"dissociative ionisation": "e⁻ + IrF(CO)2 → IrF(CO)⁺ + CO + 2 e⁻", "eV": {"ωB97M-V": 11.87, "PBE0-D3(BJ)": 12.42, "r²SCAN-D4": 12.61, "B2GP-PLYP-D3(BJ)": 12.61, "CCSD(T)": 12.3}, "agreement": "They agree on its sign, and span 0.74 eV (6% of ωB97M-V's).", "of_which_eV": {"zero-point": -0.11, "spin–orbit": -0.34}, "dissociation_energy_of_IrF(CO)2⁺_into_these_in_ωB97M-V_eV": 2.46}, {"dissociative ionisation": "e⁻ + IrF(CO)2 → IrF(CO) + CO⁺ + 2 e⁻", "eV": {"ωB97M-V": 16.47, "PBE0-D3(BJ)": 16.65, "r²SCAN-D4": 16.74, "B2GP-PLYP-D3(BJ)": 16.83, "CCSD(T)": 16.56}, "agreement": "They agree on its sign, and span 0.36 eV (2% of ωB97M-V's).", "of_which_eV": {"zero-point": -0.11, "spin–orbit": -0.33}, "dissociation_energy_of_IrF(CO)2⁺_into_these_in_ωB97M-V_eV": 7.06}, {"dissociative attachment": "e⁻ + IrF(CO)2 → IrF(CO)⁻ + CO", "eV": {"ωB97M-V": -0.69, "PBE0-D3(BJ)": -0.29, "r²SCAN-D4": -0.16, "B2GP-PLYP-D3(BJ)": -0.47, "CCSD(T)": -0.64}, "agreement": "They agree on its sign, and span 0.53 eV (77% of ωB97M-V's).", "of_which_eV": {"zero-point": -0.12, "spin–orbit": -0.29}, "dissociation_energy_of_IrF(CO)2⁻_into_these_in_ωB97M-V_eV": 1.08}, {"ion pair": "e⁻ + IrF(CO)2 → IrF(CO)⁻ + CO⁺ + e⁻", "eV": {"ωB97M-V": 13.52, "PBE0-D3(BJ)": 13.69, "r²SCAN-D4": 13.68, "B2GP-PLYP-D3(BJ)": 13.55, "CCSD(T)": 13.36}, "agreement": "They agree on its sign, and span 0.33 eV (2% of ωB97M-V's).", "of_which_eV": {"zero-point": -0.11, "spin–orbit": -0.29}}]}], "notes": ["In ωB97M-V the lowest dissociative ionisation here is e⁻ + IrF(CO)2 → IrF(CO)⁺ + CO + 2 e⁻, at 11.87 eV. It's the lowest in the other methods too.", "In ωB97M-V the lowest dissociative attachment here is e⁻ + IrF(CO)2 → IrF(CO)⁻ + CO, at -0.69 eV. It's the lowest in the other methods too."]}, "structures": [{"species": "IrF(CO)2", "spin": "singlet", "spins_relaxed": ["singlet", "triplet"], "starts_relaxed": {"by the learned potential": 22, "by DFT": 10}, "in_ωB97X-D3(BJ)": {"parts": [{"part": "Ir", "count": 1, "Hirshfeld_charge_e": 0.22}, {"part": "F", "count": 1, "distances_Å": {"Ir–F": 1.9}, "Hirshfeld_charge_e": -0.27}, {"part": "CO", "count": 2, "distances_Å": {"Ir–C": 1.816}, "Hirshfeld_charge_e": 0.02}], "angles_degrees": {"C–Ir–C": [81], "C–Ir–F": [138, 141]}, "zero_point_energy_eV": 0.532, "harmonic_wavenumbers_cm⁻¹": "28 123 142 450 467 569 575 581 631 707 2118 2192", "atoms_Å": "Ir 0.000 0.000 0.000; F 0.601 -1.140 -1.396; C -0.109 1.763 0.422; O -0.151 2.883 0.639; C -0.778 -0.150 1.632; O -1.268 -0.298 2.652"}}, {"species": "IrF(CO)2⁺", "spin": "doublet", "⟨S²⟩_in_ωB97M-V": 0.75, "starts_relaxed": {"by the learned potential": 22, "by DFT": 7}, "in_ωB97X-D3(BJ)": {"parts": [{"part": "Ir", "count": 1, "Hirshfeld_charge_e": 0.68, "Hirshfeld_spin": 0.96}, {"part": "F", "count": 1, "distances_Å": {"Ir–F": 1.865}, "Hirshfeld_charge_e": -0.2, "Hirshfeld_spin": 0.02}, {"part": "CO", "count": 1, "distances_Å": {"Ir–C": 1.935}, "Hirshfeld_charge_e": 0.23, "Hirshfeld_spin": 0.0}, {"part": "CO", "count": 1, "distances_Å": {"Ir–C": 1.862}, "Hirshfeld_charge_e": 0.28, "Hirshfeld_spin": 0.01}], "angles_degrees": {"C–Ir–C": [86], "C–Ir–F": [113, 161]}, "zero_point_energy_eV": 0.524, "harmonic_wavenumbers_cm⁻¹": "71 110 115 417 420 453 464 511 618 696 2270 2311", "atoms_Å": "Ir 0.000 0.000 0.000; F 0.330 -1.524 -1.023; C -0.064 1.854 0.551; O -0.074 2.942 0.820; C -0.829 -0.366 1.626; O -1.328 -0.637 2.593"}}, {"species": "IrF(CO)2⁻", "spin": "doublet", "⟨S²⟩_in_ωB97M-V": 0.76, "starts_relaxed": {"by the learned potential": 18, "by DFT": 7}, "in_ωB97X-D3(BJ)": {"parts": [{"part": "Ir", "count": 1, "Hirshfeld_charge_e": -0.09, "Hirshfeld_spin": 0.56}, {"part": "F", "count": 1, "distances_Å": {"Ir–F": 2.01}, "Hirshfeld_charge_e": -0.41, "Hirshfeld_spin": 0.06}, {"part": "CO", "count": 1, "distances_Å": {"Ir–C": 1.811}, "Hirshfeld_charge_e": -0.27, "Hirshfeld_spin": 0.19}, {"part": "CO", "count": 1, "distances_Å": {"Ir–C": 1.83}, "Hirshfeld_charge_e": -0.23, "Hirshfeld_spin": 0.2}], "angles_degrees": {"C–Ir–C": [93], "C–Ir–F": [115, 152]}, "zero_point_energy_eV": 0.477, "harmonic_wavenumbers_cm⁻¹": "76 101 115 321 349 488 516 544 583 664 1936 2004", "atoms_Å": "Ir 0.000 0.000 0.000; F -0.557 -1.556 1.144; C 0.935 1.528 -0.271; O 1.500 2.515 -0.531; C -0.736 0.047 -1.675; O -1.063 0.297 -2.765"}}], "notes_on_the_results": {"doubts": ["ωB97M-V is 0.43 eV from CCSD(T) for e⁻ + IrF(CO)2 → IrF(CO)⁺ + CO + 2 e⁻, so the main value is unsure.", "The spin–orbit shift, which is only rough for a transition metal's ions, is 0.34 eV for e⁻ + IrF(CO)2 → IrF(CO)⁺ + CO + 2 e⁻ (and over 0.3 eV for 2 more thresholds).", "The triplet of Ir(CO)2⁺ lies too close to its singlet to be sure of its spin."]}, "run_times": ["search over shapes, conformers and spins, with the learned potential OrbMol-v2, 2 runs (4 to 6 atoms): 24 to 29 s each on 4 vCPUs (AMD EPYC).", "ωB97X-D3(BJ) relaxations of a neutral species, with its vibrations, and its single points in four functionals and with spin–orbit coupling, and its ions at that structure, its Hartree–Fock orbitals and its dipole in small fields, in PySCF (6 atoms): 822 s on 8 vCPUs (AMD EPYC).", "CCSD(T) in a quadruple-zeta basis, in PySCF, 18 runs (4 to 6 atoms): 144 to 1,834 s each on 16 vCPUs (AMD EPYC, Intel Xeon).", "search over the ions' shapes, conformers and spins, with the learned potential OrbMol-v2, 3 runs (4 to 6 atoms): 24 to 45 s each on 4 vCPUs (AMD EPYC, Intel Xeon).", "ωB97X-D3(BJ) relaxations of a cation, with its vibrations, and its single points in four functionals and with spin–orbit coupling, in PySCF (6 atoms): 634 s on 8 vCPUs (Intel Xeon).", "ωB97X-D3(BJ) relaxations of an anion, with its vibrations, and its single points in four functionals and with spin–orbit coupling, in PySCF (6 atoms): 900 s on 8 vCPUs (Intel Xeon).", "ωB97X-D3(BJ) relaxations of a neutral species, with its vibrations, and its single points in four functionals and with spin–orbit coupling, and its ions at that structure, its Hartree–Fock orbitals and its dipole in small fields, in PySCF, 4 runs (1 to 5 atoms): 14 to 881 s each on 4 vCPUs (AMD EPYC).", "ωB97X-D3(BJ) relaxations of a cation, with its vibrations, and its single points in four functionals and with spin–orbit coupling, in PySCF, 4 runs (1 to 5 atoms): 10 to 750 s each on 4 vCPUs (AMD EPYC).", "ωB97X-D3(BJ) relaxations of an anion, with its vibrations, and its single points in four functionals and with spin–orbit coupling, in PySCF, 3 runs (1 to 5 atoms): 13 to 596 s each on 4 vCPUs (AMD EPYC).", "CCSD(T) in a quadruple-zeta basis, in PySCF, 5 runs (1 to 2 atoms): 7 to 11 s each on 4 vCPUs (AMD EPYC).", "ωB97X-D3(BJ) relaxations of an anion, in PySCF (2 atoms): 14 s on 4 vCPUs (AMD EPYC).", "a repeat of a neutral's Hartree–Fock orbitals, in PySCF (6 atoms): 14 s on 16 vCPUs (AMD EPYC)."]}